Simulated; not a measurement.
{"formula": "Nb4AuIn", "space_group": "Cmmm", "property": "electron–phonon coupling and superconductivity", "method": {"name": "Harmonic phonons and their coupling to the electrons by linear response in PBEsol, with spin–orbit coupling, and then the isotropic Eliashberg equations, with an assumed μ* of 0.13, the conventional value (arXiv:cond-mat/9604124), which we take at the phonons' root mean square energy", "program": "dft", "known_error": "In our tests on 11 heavy superconductors it gave 0.4 to 3.4 times the measured transition temperatures, and typically 0.8 times."}, "notes": ["The mesh of phonons stands for a supercell 11 Å wide. The electrons' smearing of 0.4 eV, with which the phonons were calculated, can hide a weak charge-density wave. For the sums over the Fermi surface, the phonons and their coupling were interpolated onto a much denser mesh.", "Our own script gets the gap at 0 K, which is Δ and not 2Δ, from the isotropic transition by Mitrović's fit, the coherence length from that gap, and the penetration depth from λ and the plasma energy, as means over directions for a crystal without defects.", "It's in PBEsol since we don't run r²SCAN's linear response with spin–orbit coupling."], "caution": "Some of these results are doubtful; see the notes after them.", "structure": {"cell": {"a": 3.527, "b": 14.024, "c": 4.454}, "sites": [["Nb", "4i", 0, 0.3316, 0], ["Nb", "4j", 0, 0.1701, 0.5], ["Au", "2a", 0, 0, 0], ["In", "2c", 0.5, 0, 0.5]], "relaxed_in": "r²SCAN", "starting_structure": "a calculated one from the Alexandria database"}, "values": {"electron_phonon_coupling_lambda": 0.44, "lambda_by_the_element_that_moves": {"Nb": 0.31, "Au": 0.06, "In": 0.07}, "three_lowest_branches_share_of_lambda_percent": 14, "most_strongly_coupled_share_of_the_zone_that_gives_half_of_lambda_percent": 43, "superconducting_temperature_K": 0.64, "superconducting_temperature_at_other_mu_star_K": {"0.10": 1.3, "0.16": 0.26}, "superconducting_temperature_anisotropic_K": 0.75, "superconducting_temperature_by_mcmillans_formula_K": 0.74, "superconducting_temperature_by_allen_and_dynes_formula_K": 0.75, "superconducting_gap_meV": 0.098, "london_penetration_depth_nm": 49, "coherence_length_nm": 770, "sommerfeld_coefficient_with_phonon_enhancement_mJ_per_K2_per_mol_of_formula_units": 12, "states_of_both_spins_at_fermi_level_per_eV_per_atom": 0.6, "plasma_energy_eV": 4.9, "root_mean_square_fermi_speed_1e6_m_per_s": 0.52, "coupling_weighted_logarithmic_mean_phonon_energy_meV": 17, "coupling_weighted_root_mean_square_phonon_energy_meV": 20, "lambda_times_mean_square_phonon_energy_meV2": 170, "phonon_energy_below_which_half_of_lambda_lies_meV": 19, "highest_phonon_energy_meV": 30}, "ground_state": {"method": "r²SCAN", "program": "dft", "energy_above_hull_meV_per_atom": 0, "magnetic_order": "none"}, "notes_on_the_results": {"notes": ["The values aren't for the structure given, but for the one to which it relaxes again in PBEsol without spin–orbit coupling, where its volume is 2.6% smaller.", "The anisotropic transition temperature is from equations that let the gap vary over the Fermi surface, and follow the density of states away from the Fermi level. At a quarter of that temperature, the middle 90% of the states at the Fermi level have gaps of 0.073 to 0.145 meV, a spread of 67% of their mean. With a transition under 1 K, that spread is unsure, and isn't among the values.", "With an eighth of the points on the mesh for the Fermi surface, λ comes out within 1%, and the transition within 0.1 K. The full mesh's density of states is within 3% of the converged one. The phonons' own mesh wasn't refined. The phonons were calculated directly at none of the wavevectors that would double the primitive cell, so an instability there could be missed."]}, "run_times": {"this_property": ["PBEsol single point, 2 runs (6 atoms): 6 s (80 k-points) and 15 s (900 k-points) on 4 vCPUs (Intel Xeon).", "PBEsol relaxation (6 atoms, 450 k-points, 5 steps): 20 s on 4 vCPUs (Intel Xeon).", "PBEsol+SOC DFPT electron–phonon coupling with its ground state, Boltzmann resistivity and Eliashberg equations (6 atoms, 405 k-points, 15-point q-mesh, 7,680-point fine k- and q-mesh): 77 min on 60 vCPUs (Intel Xeon).", "Together these used 77 vCPU-hours."]}}